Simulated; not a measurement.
{"material": "I4/mmm ZrH₂(101) on Fm-3m Ni(100)", "family": "joints between two conductors", "design": {"substrate": "Ni", "film": "ZrH2", "fit": 1}, "method": "One abrupt interface between two stoichiometric slabs in vacuum, at 0 K, with the film strained to the substrate. Each crystal was relaxed beforehand in r²SCAN+rVV10 in VASP. The learned potential PET-MAD ranked its faces and endings, and with D3 chose the arrangement, and but for a ferromagnet set the film's thinning and inner displacements and each slab's far face, which DFT holds as they are. r²SCAN+rVV10 in our DFT code (PAW, 480 eV, dipole correction) relaxed up to 6 Å on each side of the interface, and the same atoms of each slab alone, for up to three pairs of endings. The values are those of the pair with the highest work of separation less what its two cuts cost in the potential.", "check_against_measurements": {"summary": "The works were compared with published values for 30 pairs. The 6 pairs of solid elements, whose values rest on estimated surface energies, were 0.27 J/m² off (root mean square), but the 24 of a metal on a carbide, nitride or boride, mostly measured as liquid drops and then raised by 28% (the median by which the solid metals' calculated surface energies exceed their liquids' measured surface tensions), were 1.3 J/m² too high on average, and their differences hardly beat predicting none (1.15 against 1.26 J/m²). The work functions of 41 faces, nearly all of elements, were 0.31 eV off, and 0.11 eV too low on average. Works between other compounds, and the distance, are unchecked. About a fifth of the library was added after this comparison: most of its magnets, ordered alloys and semimetals, every crystal of over 24 atoms, and those with Pr, Nd or a noble gas.", "properties": {"work of separation": {"bar": "missed, with an error in a change of 1.18 J/m², against a bar of 0.45 and 1.44 for predicting no change", "least_change_taken_as_resolved": "1.45 J/m²"}, "contact potential": {"bar": "missed, with an error in a change of 0.41 eV, against a bar of 0.30 and 0.82 for predicting no change", "least_change_taken_as_resolved": "0.45 eV"}}}, "warnings": ["Nothing tests whether the two crystals would react, or whether this interface could be grown. Other faces, endings or oxygen contents can give very different values."], "substrate": {"formula": "Ni", "space_group": "Fm-3m", "lattice_lengths_A": [3.469, 3.469, 3.469], "face": "(100)", "cells_in_the_ending": 1, "outer_planes_before_relaxing": "Ni, Ni at 1.7 Å", "bare_work_function_eV": 5.06}, "film": {"formula": "ZrH2", "space_group": "I4/mmm", "lattice_lengths_A": [3.508, 3.508, 4.443], "face": "(101)", "cells_in_the_ending": 1, "outer_planes_before_relaxing": "H, Zr at 0.7 Å, H at 1.4 Å, H at 2.8 Å", "bare_work_function_eV": 3.75}, "fit": "3 cells of ZrH₂(101) on 5 of Ni(100), with [010] along [001], in 30.1 Å² and 71 atoms; the film is strained by +2.1% and −1.1% in the plane and −0.2% along its normal", "values": {"work_of_separation_J_per_m2": 3.53, "shortest_distance_across_A": 1.69, "contact_potential_eV": -1.31}, "standard_errors": {}, "definitions": {"work_of_separation_J_per_m2": "The energy to part the interface into two relaxed slabs, with the film still strained.", "shortest_distance_across_A": "The shortest distance between an atom of the substrate and one of the film.", "contact_potential_eV": "The film's work function less the substrate's, on the bare faces that join."}, "search": ["the learned potential PET-MAD, with D3's dispersion, relaxed 32 placings, and has a work of separation of 3.91 J/m² for this one", "ZrH₂ ends, before relaxing and in one cell of its face, in H, Zr at 0.7 Å, H at 1.4 Å, H at 2.8 Å", "in the search, ferromagnetic Ni kept its bulk's structure throughout"], "other_endings": [], "bonding": "shortest distance across 1.69 Å (H–Ni, the film's atom first); contacts within 1.17 times their covalent radii and 0.7 Å of both atoms' shortest: H–Ni 10.0 per nm² at 1.69–1.78 Å, Zr–Ni 6.6 per nm² at 2.48–2.53 Å", "structure": {"cell_A": [[2.453, 2.453, 0.0], [-7.359, 4.906, 0.0], [0.0, 0.0, 35.84]], "symbols": "Ni Ni Ni Ni Ni Ni Ni Ni Ni Ni Ni Ni Ni Ni Ni Ni Ni Ni Ni Ni Ni Ni Ni Ni Ni Ni Ni Ni Ni Ni Ni Ni Ni Ni Ni H Zr H H Zr H H Zr H H Zr H H Zr H H Zr H H Zr H H Zr H H Zr H H Zr H H Zr H H Zr H", "substrate_atoms": 35, "positions_from_the_learned_potential_A": [[-4.91, 4.91, 7.01], [-3.68, 6.13, 8.74], [-4.91, 4.91, 10.48], [-3.68, 6.13, 12.21], [-4.91, 4.91, 13.95], [-3.68, 6.13, 15.68], [-4.91, 4.91, 17.42], [-2.45, 2.45, 7.01], [-1.23, 3.68, 8.74], [-2.45, 2.45, 10.48], [-1.23, 3.68, 12.21], [-2.45, 2.45, 13.95], [-1.23, 3.68, 15.68], [-2.45, 2.45, 17.42], [-2.45, 4.91, 7.01], [-3.68, 3.68, 8.74], [-2.45, 4.91, 10.48], [-3.68, 3.68, 12.21], [-2.45, 4.91, 13.95], [-3.68, 3.68, 15.68], [-2.45, 4.91, 17.42], [0.0, 0.0, 7.01], [1.23, 1.23, 8.74], [0.0, 0.0, 10.48], [1.23, 1.23, 12.21], [0.0, 0.0, 13.95], [1.23, 1.23, 15.68], [0.0, 0.0, 17.42], [0.0, 2.45, 7.01], [-1.23, 1.23, 8.74], [0.0, 2.45, 10.48], [-1.23, 1.23, 12.21], [0.0, 2.45, 13.95], [-1.23, 1.23, 15.68], [0.0, 2.45, 17.42], [-0.37, 1.53, 28.83], [-6.35, 5.06, 27.99], [-1.68, 2.83, 27.34], [-6.19, 4.88, 25.96], [-1.52, 2.66, 25.21], [-0.12, 1.26, 24.54], [-1.42, 2.54, 23.15], [-0.01, 1.17, 22.47], [-6.0, 4.68, 21.78], [0.11, 1.18, 20.4], [0.72, 3.11, 19.62], [-1.26, 2.52, 18.86], [-4.46, 5.61, 28.83], [-3.08, 4.24, 27.99], [1.59, 2.02, 27.34], [-2.92, 4.06, 25.96], [1.75, 1.84, 25.21], [-4.21, 5.35, 24.54], [-5.5, 6.65, 23.14], [-4.11, 5.24, 22.48], [-2.74, 3.85, 21.78], [-4.11, 5.16, 20.42], [-5.98, 4.57, 19.64], [-5.36, 6.55, 18.95], [-1.19, 4.8, 28.83], [0.19, 3.42, 27.99], [-4.95, 3.65, 27.34], [0.35, 3.25, 25.96], [-4.79, 3.48, 25.21], [-0.94, 4.53, 24.54], [-4.69, 3.36, 23.15], [-0.84, 4.42, 22.47], [0.55, 3.05, 21.77], [-0.85, 4.31, 20.4], [-2.8, 3.73, 19.65], [-4.67, 3.12, 19.0]], "relaxed_positions_A": [[-4.91, 4.91, 7.01], [-3.68, 6.13, 8.74], [-4.91, 4.91, 10.48], [-3.68, 6.13, 12.21], [-4.89, 4.92, 13.95], [-3.65, 6.16, 15.67], [-4.86, 4.95, 17.4], [-2.45, 2.45, 7.01], [-1.23, 3.68, 8.74], [-2.45, 2.45, 10.48], [-1.23, 3.68, 12.21], [-2.46, 2.46, 13.95], [-1.24, 3.69, 15.68], [-2.44, 2.42, 17.43], [-2.45, 4.91, 7.01], [-3.68, 3.68, 8.74], [-2.45, 4.91, 10.48], [-3.68, 3.68, 12.21], [-2.44, 4.92, 13.95], [-3.65, 3.71, 15.69], [-2.43, 4.97, 17.44], [0.0, 0.0, 7.01], [1.23, 1.23, 8.74], [0.0, 0.0, 10.48], [1.23, 1.23, 12.21], [-0.0, -0.01, 13.95], [1.21, 1.21, 15.68], [-0.03, -0.0, 17.43], [0.0, 2.45, 7.01], [-1.23, 1.23, 8.74], [0.0, 2.45, 10.48], [-1.23, 1.23, 12.21], [-0.02, 2.44, 13.94], [-1.26, 1.19, 15.65], [-0.07, 2.4, 17.37], [-0.45, 1.6, 28.84], [-6.44, 5.13, 28.0], [-1.76, 2.91, 27.35], [-6.27, 4.96, 25.97], [-1.6, 2.74, 25.22], [-0.2, 1.34, 24.55], [-1.43, 2.55, 23.16], [-0.01, 1.16, 22.47], [-6.0, 4.67, 21.78], [0.11, 1.16, 20.39], [0.71, 3.07, 19.63], [-1.27, 2.48, 18.77], [-4.54, 5.69, 28.84], [-3.17, 4.31, 28.0], [1.51, 2.09, 27.35], [-3.0, 4.14, 25.97], [1.67, 1.92, 25.22], [-4.29, 5.43, 24.55], [-5.51, 6.66, 23.16], [-4.12, 5.23, 22.48], [-2.74, 3.84, 21.78], [-4.09, 5.16, 20.42], [-5.96, 4.56, 19.65], [-5.34, 6.53, 18.88], [-1.27, 4.87, 28.84], [0.1, 3.5, 28.0], [-5.03, 3.73, 27.35], [0.27, 3.32, 25.97], [-4.87, 3.55, 25.22], [-1.02, 4.61, 24.55], [-4.7, 3.37, 23.16], [-0.84, 4.41, 22.47], [0.56, 3.05, 21.76], [-0.83, 4.3, 20.39], [-2.76, 3.72, 19.66], [-4.64, 3.13, 19.0]], "largest_force_eV_per_A": 0.043}, "run_times": ["structure search with the learned potential PET-MAD and D3 (71 atoms): 94 s on 16 vCPUs (AMD EPYC).", "r²SCAN+rVV10 relaxation of a slab in our DFT code, 3 runs (35 to 71 atoms): 66 to 246 s each on 16 vCPUs (AMD EPYC).", "r²SCAN+rVV10 single point of a slab in our DFT code, 3 runs (35 to 71 atoms): 21 to 308 s each on 16 vCPUs (Intel Xeon)."]}